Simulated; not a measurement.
{"formula": "ZnO", "space_group": "P6_3mc", "property": "a dopant's or impurity's charge states, levels and formation energy", "of": {"defect": "Mg on Zn's site"}, "series": ["Guests on Zn's site in ZnO (P6_3mc)", "Mg on Zn's site in different crystals"], "results": {"r²SCAN": {"method": {"name": "r²SCAN supercell at one k-point, searched from several starting structures in PBEsol, corrected for its size, and set against HSE06's band edges, with the energies of the states that are stable or nearly so from a larger supercell of 140 atoms", "program": "VASP 6.6.1 for the supercells and the alignment of the band edges, and our DFT code for the host's permittivities, gap in HSE06 and competing phases, with our own scripts for the search, the relaxations and the size correction", "known_error": "As it's run here, against 16 measured levels of s and p elements on a site (12 in Si or Ge), this method was 0.09 eV off on average, or 7% of the gap (34% at worst), where guessing mid-gap is 31% off. That passed our mark. It gave no value for 2 more. The tests of the method as it's run here weren't blind: the calculation, and our rules for which values count, were refined after results on those cases had been seen, though nothing was fitted to them. Formation energies were checked only for 8 interstitial 3d metals in Si, and were 0.43 eV (16%) from measured ones on average, and mostly too low.", "formation_energies": "They are VASP's, all raised by 0.10 eV, which is our DFT code's difference from it on single points at a charge of 0, each with its own elements. That is because VASP's PAW files here are lighter."}, "values": {"host_band_gap_in_HSE06_eV": 2.54, "stable_charges": [0], "transition_levels": [], "formation_energy_with_fermi_level_at_valence_band_top_eV": {"0": 0.19}, "formation_energy_with_fermi_level_in_mid_gap_eV": 0.19, "growth_for_these_energies": {"favours_the_defect": "most", "chemical_potentials_from_elements_at_0_K_eV": {"Mg": -2.66, "Zn": 0.0}, "in_equilibrium_with": ["solid MgO from the Materials Project"]}}, "bader_charges": {"method": "Bader's partition of r²SCAN's density in our DFT code, on VASP's structures and spins, in units of e. They are usually much smaller than formal charges.", "by_the_cell's_charge": {"0": {"guest": 1.74, "atom_that_it_replaces": 1.29, "nearest_neighbours": [{"element": "O", "count": 4, "mean_charge": -1.39, "in_the_perfect_crystal": -1.29}]}}}, "second_code": {"method": "Our DFT code repeated the stable states in r²SCAN as single points on VASP's structures and spins, with its own PAW files and its own energies of the elements. It then searched each for a lower electronic state, with the spin free and the atoms held. The structures, the band edges, any change in a larger supercell and any hydrogen-like estimate are taken from the first calculation, so those aren't checked.", "formation_energy_from_the_elements_in_mid_gap": {"VASP_eV": -2.58, "dft_eV": -2.47, "difference_as_percent": 4.0}, "search_by_charge": {"0": "It found no state more than 0.05 eV lower."}}}, "HSE06": {"method": {"name": "HSE06 supercell at one k-point, with the atoms relaxed from where r²SCAN left them after a search in PBEsol, and corrected for its size, with r²SCAN's changes of energy in a larger supercell of 140 atoms", "program": "Our DFT code, after the semilocal runs in VASP 6.6.1, with our own scripts for the search, the relaxations and the size correction", "known_error": "As it's run here, against 18 measured levels of s and p elements on a site (13 in Si or Ge), this method was 0.08 eV off on average, or 9% of the gap (36% at worst), and mostly too high, where guessing mid-gap is 32% off. That passed our mark. The tests of the method as it's run here weren't blind: the calculation, and our rules for which values count, were refined after results on those cases had been seen, though nothing was fitted to them."}, "values": {"host_band_gap_eV": 2.54, "stable_charges": [0], "transition_levels": []}}, "DD-RSH-CAM": {"method": {"name": "DD-RSH-CAM supercell at one k-point, with the atoms relaxed from where r²SCAN left them after a search in PBEsol, and corrected for its size, with r²SCAN's changes of energy in a larger supercell of 140 atoms", "program": "Our DFT code, after the semilocal runs in VASP 6.6.1, with our own scripts for the search, the relaxations and the size correction", "known_error": "As it's run here, against 16 measured levels of s and p elements on a site (13 in Si or Ge), this method was 0.10 eV off on average, or 10% of the gap (42% at worst), and mostly too high, where guessing mid-gap is 31% off. That passed our mark. It gave no value for 2 more. The tests of the method as it's run here weren't blind: the calculation, and our rules for which values count, were refined after results on those cases had been seen, though nothing was fitted to them."}, "values": {"host_band_gap_eV": 3.94, "stable_charges": [2, 0], "further_charges_may_be_stable": true, "transition_levels": [{"charges": "+2/0", "above_valence_band_eV": 0.16, "below_conduction_band_eV": 3.78}]}}}, "agreement": "The functionals r²SCAN, HSE06 and DD-RSH-CAM disagree on whether this defect can turn positive (a donor level): in r²SCAN and HSE06 it is stable at a charge of 0; in DD-RSH-CAM at +2 and 0. A level counts here however deep it is, and needn't dope the crystal. Further charges may be stable in DD-RSH-CAM. No level has a value in two of them. These results aren't independent: the hybrids start from r²SCAN's structures and spins, or from each other's, and try no other charge, and r²SCAN takes HSE06's band edges.", "formation_energy_from_the_elements_in_mid_gap": {"about": "The guest comes from its element at 0 K, and any atom that it replaces returns to its own, so no compound limits their chemical potentials. The Fermi level is in the middle of HSE06's gap, and each method has its own lowest charge there. The elements have r²SCAN's structures and magnetic orders in each method, but for weak moments and moves worth under 0.05 eV, and any change that r²SCAN found in a larger supercell is added in each. Unless it's noted otherwise, the r²SCAN and rev-vdW-DF2 values are VASP's, shifted by our DFT code's difference from it on single points in r²SCAN. The HSE06 value comes from the same code and supercells as its levels, with no dispersion forces. The rev-vdW-DF2 value comes from single points in VASP on r²SCAN's structures and spins, at each charge within 0.5 eV of the lowest in r²SCAN. HSE06's and rev-vdW-DF2's formation energies haven't been checked against measurements.", "r²SCAN": {"program": "VASP, shifted towards our DFT code", "charge": 0, "energy_eV": -2.47}, "HSE06": {"program": "our DFT code", "charge": 0, "energy_eV": -2.35, "by_charge_with_fermi_level_at_valence_band_top_eV": {"0": -2.35}}, "rev-vdW-DF2": {"program": "VASP, shifted towards our DFT code", "charge": 0, "energy_eV": -2.51}, "agreement": {"on_the_sign": "they agree", "spread_eV": 0.16, "spread_as_percent_of_the_mean_size": 7}}, "explaining_quantities": {"about": "These are for the first supercell, and the charges that came out stable, except those whose energy is only an estimate. Each functional relaxes from the last one's structure, and stops once it's predicted to gain under 8 meV more (16 in r²SCAN, after its first step), so distances may be a few hundredths of an Å off its own minimum, or still the last one's. One k-point can split bonds that should be equal, by as much as 6% for a soft centre in a narrow gap, and so a splitting of that size doesn't show a real distortion. A guest's move off its site may be false too. Orbitals are Kohn–Sham ones at the supercell's one k-point, which misses the band edges, and count from that functional's own valence-band top with no correction for the cell's charge, so they aren't transition levels. The nearest atoms needn't all be bonded.", "host_band_edges_on_r²SCAN's_structure_with_the_mean_potentials_aligned": {"r²SCAN": {"valence_band_top_eV": 0.0, "conduction_band_bottom_eV": 1.23}, "HSE06": {"valence_band_top_eV": -0.91, "conduction_band_bottom_eV": 1.63}}, "host_static_permittivity_in_r²SCAN_principal_values": [8.8, 8.8, 9.7], "r²SCAN": {"moments_and_shares": "within VASP's atomic spheres", "nearest_atoms_of_the_replaced_atom_Å": {"O": [1.97, 1.97, 1.97, 1.98]}, "by_charge": {"0": {"no_atom_moved_in_this_functional": true, "nearest_atoms_Å": {"O": [1.96, 1.96, 1.96, 1.97]}, "guest_off_its_site_Å": 0.01, "largest_move_of_a_host_atom_Å": 0.02, "the_cell's_moment_μB": 0, "highest_filled_orbital": {"eV": -0.13, "percent_on_the_guest": 0}, "lowest_empty_orbital": {"eV": 2.16, "percent_on_the_guest": 0}}}}, "HSE06": {"moments_and_shares": "Hirshfeld's and Voronoi's, in our DFT code", "nearest_atoms_of_the_replaced_atom_Å": {"O": [1.97, 1.97, 1.97, 1.98]}, "by_charge": {"0": {"no_atom_moved_in_this_functional": true, "nearest_atoms_Å": {"O": [1.96, 1.96, 1.96, 1.97]}, "guest_off_its_site_Å": 0.01, "largest_move_of_a_host_atom_Å": 0.02, "the_cell's_moment_μB": 0, "highest_filled_orbital": {"eV": -0.15, "percent_on_the_guest": 0}, "lowest_empty_orbital": {"eV": 3.44, "percent_on_the_guest": 1}}}}, "DD-RSH-CAM": {"moments_and_shares": "Hirshfeld's and Voronoi's, in our DFT code", "nearest_atoms_of_the_replaced_atom_Å": {"O": [1.97, 1.97, 1.97, 1.98]}, "by_charge": {"+2": {"nearest_atoms_Å": {"O": [1.88, 1.88, 1.93, 1.96]}, "guest_off_its_site_Å": 0.49, "largest_move_of_a_host_atom_Å": 0.97, "the_cell's_moment_μB": 0, "highest_filled_orbital": {"eV": -0.2, "percent_on_the_guest": 0}, "lowest_empty_orbital": {"eV": 4.62, "percent_on_the_guest": 1}}, "0": {"nearest_atoms_Å": {"O": [1.95, 1.95, 1.95, 1.96]}, "guest_off_its_site_Å": 0.01, "largest_move_of_a_host_atom_Å": 0.03, "the_cell's_moment_μB": 0, "highest_filled_orbital": {"eV": -0.15, "percent_on_the_guest": 0}, "lowest_empty_orbital": {"eV": 4.86, "percent_on_the_guest": 1}}}}}, "structure": {"host": {"relaxed_in": "r²SCAN", "relaxed_by": "our DFT code", "cell": {"a": 3.235, "c": 5.212}, "sites": [["Zn", "2b", "1/3", "2/3", 0], ["O", "2b", "1/3", "2/3", 0.3796]], "starting_structure": "a measured one from the Crystallography Open Database"}, "defect_in_r²SCAN": {"supercell_vectors_Å": [[9.706, 0.0, 0.0], [4.853, 8.406, 0.0], [0.0, 0.0, 10.423]], "the_16_nearest_atoms_from_the_guest_by_charge_Å": {"0": [["O", 1.61, -0.93, -0.61], ["O", -1.61, -0.93, -0.61], ["O", 0.0, 1.86, -0.62], ["O", -0.02, -0.01, 1.97], ["Zn", -0.02, 1.86, -2.59], ["Zn", 1.61, -0.95, -2.59], ["Zn", 1.59, -0.94, 2.62], ["O", -0.02, -0.01, -3.21], ["Zn", -0.02, 1.85, 2.63], ["Zn", -1.64, -0.95, -2.59], ["Zn", -1.63, -0.94, 2.62], ["Zn", -3.23, 0.0, 0.0], ["Zn", 3.23, 0.0, 0.01], ["Zn", -1.62, -2.8, 0.01], ["Zn", 1.61, 2.8, 0.0], ["Zn", -1.61, 2.81, 0.01]]}}}, "notes": {"on all the methods": ["Charges from +2 to −2 were calculated, in a supercell of 72 atoms whose images lie 9.7 Å apart. There, at one mean-value k-point, away from Γ, VASP relaxed 24 defect structures with PBEsol, and then, with r²SCAN, the best at each charge that the defect held. A relaxation stops, often at its first step in the second functional, once it is predicted to gain under 4 meV more in the first or 8 meV in the second (16 after its first step), and that gain is counted. One that runs out of steps may have up to 50 meV left. The size correction (after Kumagai and Oba) uses a static permittivity of 8.8 to 9.7 by axis. Of the structures in PBEsol, 4 began from random distortions, at a charge of 0. Where PBEsol left other forms near the best there, the lowest few were relaxed in r²SCAN too. Last, one in PBEsol began from the best structure of a nearby charge. That stage found no clearly lower state that is counted.", "An electron that might trap itself beside it wasn't sought.", "Only the nearest neighbours are listed, so longer bonds may be left out.", "Every value leaves out spin–orbit coupling, which in r²SCAN narrows the host's gap by 0.02 eV (2%).", "The host was relaxed with its symmetry kept. On a coarser k-mesh that both codes took, VASP's gap with the supercell's PAW files differs from our DFT code's in HSE06 by −0.058 eV (−2.3%), and in DD-RSH-CAM by −0.083 eV (−2.1%). The conduction-band bottom is set by our DFT code's gap, so depths below it from VASP's cells would change by as much against VASP's own.", "DD-RSH-CAM's share of exact exchange comes from the electronic permittivity in r²SCAN, and wasn't made self-consistent. Fitted to the screening in the random-phase approximation on r²SCAN's bands, its inverse range is 1.40 Å⁻¹.", "The search can still miss a lower structure. In 91 settled defects of a random sample, twelve further random starting structures at each charge that they held lowered the least energy at some Fermi level by over 0.1 eV in 11, in r²SCAN's first supercell. The median of those falls was 0.4 eV (17% of the gap), and the largest 1.9 eV. Counting unstable charges too, 27 of 424 states fell by over 0.1 eV. This record's values include no such further random structures.", "To scale any error here, 0.1 eV is 3.9% of this crystal's gap in HSE06. The tests and other runs of ours that the methods' notes cite mostly used earlier builds of the programs."], "on r²SCAN": ["Aligned by the mean electrostatic potential, HSE06's valence-band top lies 0.92 eV below r²SCAN's, and its conduction-band bottom 0.40 eV above r²SCAN's, whose gap is 1.23 eV with the supercell's settings. Unless it is said below, a deep level stays put while those edges move, so its depth changes by that edge's shift.", "With r²SCAN, VASP also relaxed the states that are stable or nearly so in a larger supercell, of 140 atoms whose images lie 12.4 Å apart, and corrected them likewise. That changed their energies by 0.00 eV at 0. The results include those changes, while the structures are the first cell's. Any other charge takes the change of the nearest one that was repeated. Counting from the valence-band top, the first cell alone gave no level in the gap.", "The defect is neutral at every Fermi level, with no level in the gap.", "At a charge of 0, it has 4 O at 1.96 Å, where Zn had 4 O at 1.97 Å.", "With the Fermi level at the valence-band top, the formation energy is 2.23 eV at a charge of +2. By these runs that charge is never stable, and in a larger cell the defect may not keep it.", "O₂ is taken as no richer than at 1000 K and 1 bar, and all else is at 0 K.", "HSE06 often makes so wide a gap too narrow, by a few tenths of an eV or, in the widest, by over 2 eV, so levels may lie further from one edge or both than is given, and one just inside the true gap may be missed. The edges' error also passes into the formation energies of charged states, and of those with a shallow or localised carrier.", "The chemical potentials rest on energies at 0 K in r²SCAN, by our DFT code, of the elements, the host and any competing phases, each relaxed within its symmetry and searched for lower magnetic states in small cells. Those phases were picked from lists of known and predicted crystals by earlier calculations and learned potentials' estimates, so one may have been missed. Unmeasured cells that seem to be only the host with a little of the guest weren't counted.", "The formation energy depends only on the difference between the two chemical potentials, and other pairs may give the same."], "on HSE06": ["Our DFT code then relaxed the perfect cell and two of the defect's structures in HSE06, on the same lattice. The perfect cell's atoms moved by up to 0.01 Å, which gained 0.00 eV, and the defect's structures were given the same moves beforehand. The valence-band top and the gap of 2.54 eV are HSE06's by our DFT code for the crystal's own cell, whose atoms were relaxed likewise, but on a k-mesh and with its symmetry kept. That hardly changed the gap.", "At each structure's end our DFT code searched for a lower electronic state, with the net spin free. The atoms were held in that search, so it can miss a state that is lower only once they have moved. For the states that count it found none more than 0.03 eV lower.", "With r²SCAN, VASP also relaxed the states that are stable or nearly so in a larger supercell, of 140 atoms whose images lie 12.4 Å apart, and corrected them likewise. That changed their energies by 0.00 eV at 0. HSE06 wasn't run in that cell, and its energies at those charges are given the same changes. Any other charge takes the change of the nearest one that was repeated.", "The defect is neutral at every Fermi level, with no level found in the gap. No positive state was found to be stable in the gap. No negative state was found to be stable in the gap.", "Counting from the valence-band top, the study from r²SCAN's energies, in the same gap, has no level in the gap.", "At a charge of 0, it has 4 O at 1.96 Å, where Zn had 4 O at 1.97 Å.", "The defect's own relaxation in HSE06 gained 0.05 eV at +2 and 0.00 eV at 0.", "HSE06 often makes so wide a gap too narrow, by a few tenths of an eV or, in the widest, by over 2 eV, so levels may lie further from one edge or both than is given, and one just inside the true gap may be missed."], "on DD-RSH-CAM": ["Our DFT code then relaxed the perfect cell and two of the defect's structures in DD-RSH-CAM, on the same lattice. The perfect cell's atoms moved by up to 0.01 Å, which gained 0.01 eV, and the defect's structures were given the same moves beforehand. The valence-band top and the gap of 3.94 eV are DD-RSH-CAM's by our DFT code for the crystal's own cell, whose atoms were relaxed likewise, but on a k-mesh and with its symmetry kept. That hardly changed the gap. DD-RSH-CAM's share of exact exchange falls from 100% at short range to 23% at long range, which is the inverse of the crystal's electronic permittivity, and is half way between at 0.3 Å.", "At each structure's end our DFT code searched for a lower electronic state, with the net spin free. The atoms were held in that search, so it can miss a state that is lower only once they have moved. For the states that count it found none more than 0.03 eV lower.", "With r²SCAN, VASP also relaxed the states that are stable or nearly so in a larger supercell, of 140 atoms whose images lie 12.4 Å apart, and corrected them likewise. That changed their energies by 0.00 eV at 0. DD-RSH-CAM wasn't run in that cell, and its energies at those charges are given the same changes. Any other charge takes the change of the nearest one that was repeated.", "As the Fermi level rises through the gap, the defect's charge goes from +2 to 0. (+2/0) lies 0.16 eV above the valence-band top and 3.78 eV below the conduction-band bottom. It takes more than one electron at once, and there the charge +1 lies at most 0.16 eV higher (which is what a free hole adds to the charge of 0), so the size of any negative U isn't known. No negative state was found to be stable in the gap.", "Counting from the valence-band top, the study from r²SCAN's energies, in HSE06's gap of 2.5 eV, has no level in the gap.", "At a charge of 0, it has 4 O at 1.95 Å, where Zn had 4 O at 1.97 Å. At a charge of +2, it has 4 O at 1.88 to 1.96 Å, where Zn had 4 O at 1.97 Å, and lies 0.5 Å off the site, and 2 O atoms have moved 0.8 to 1.0 Å off their sites, and two O have formed a bond of 1.48 Å.", "The defect's own relaxation in DD-RSH-CAM gained 0.11 eV at +2 and 0.01 eV at 0.", "That near the valence-band top, and at so high a charge, (+2/0) may not lie in the gap at all, given the error of the correction for the cell's size.", "In our tests on oxides of Zn, Cd or main-group metals, DD-RSH-CAM's gap was usually wider than the measured one, in nine of them by 0.7 eV on average. So this gap may be too wide, and levels may lie nearer one edge or both than is given.", "At a charge of +2, some of the holes are in a bond between the host's own O atoms. In DD-RSH-CAM the lowest such bond that we found in the perfect crystal, calculated likewise, has its own level (+2/0) 0.16 eV above the valence-band top. To move two of the defect's holes into one far away would cost 0.20 eV at +2 (by that bond's energy in the first supercell).", "This Mg has no valence electron left to give once the defect's charge is 0, so at +2 the further holes are on the host's atoms."]}, "run_times": ["HSE06 single point, with a search for lower states, in our DFT code (72 atoms): 217 s on 8 vCPUs (AMD EPYC).", "HSE06 relaxation, with a search for lower states, in our DFT code (72 atoms): 137 s on 8 vCPUs (AMD EPYC).", "HSE06 band edges of the host in our DFT code (4 atoms): 7 s on 16 vCPUs (AMD EPYC).", "HSE06 relaxation of the host's own cell in our DFT code (4 atoms): 24 s on 8 vCPUs (Intel Xeon).", "HSE06 band edges of the host in our DFT code (4 atoms): 31 s on 8 vCPUs (Intel Xeon).", "HSE06 relaxation, with a search for lower states, in our DFT code, 2 runs (72 atoms): 12 to 22 s each on one H200.", "DD-RSH-CAM single point, with a search for lower states, in our DFT code (72 atoms): 311 s on 8 vCPUs (AMD EPYC).", "DD-RSH-CAM relaxation, with a search for lower states, in our DFT code (72 atoms): 222 s on 8 vCPUs (AMD EPYC).", "DD-RSH-CAM band edges of the host in our DFT code (4 atoms): 9 s on 16 vCPUs (AMD EPYC).", "DD-RSH-CAM relaxation of the host's own cell in our DFT code (4 atoms): 46 s on 8 vCPUs (Intel Xeon).", "DD-RSH-CAM band edges of the host in our DFT code (4 atoms): 44 s on 8 vCPUs (Intel Xeon).", "DD-RSH-CAM relaxation, with a search for lower states, in our DFT code, 2 runs (72 atoms): 23 to 27 s each on one H100.", "HSE06 single point of a reference in our DFT code, 2 runs (2 atoms): 24 to 28 s each on 8 vCPUs (AMD EPYC).", "r²SCAN single point, with a search for lower states, in our DFT code, 2 runs (72 atoms): 30 to 48 s each on 8 vCPUs (AMD EPYC).", "r²SCAN single point of a reference in our DFT code, 2 runs (2 atoms): 4 to 6 s each on 8 vCPUs (AMD EPYC)."]}